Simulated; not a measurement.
{"formula": "RbLaS2", "space_group": "R-3m", "property": "band gap under pressure", "method": {"name": "r²SCAN+rVV10, from cells of slightly less and more volume with the shape and atoms relaxed, at 0 K", "program": "dft", "known_error": "In our tests of r²SCAN on nine mostly stiff crystals without moments, the gap's dE/d ln V was on average 1.0 eV from the measured one and its dE/dP 7 meV per GPa, though a soft crystal's error per GPa can be many times that."}, "notes": ["The remaining notes are on the crystal's structure and ground state.", "The gap in r²SCAN+rVV10 is typically 20 to 30% too narrow, by our tests."], "values": {"gap_slope_with_pressure_meV_per_GPa": -35.1, "gap_slope_with_log_volume_eV": 1.47, "least_direct_gap_slope_with_log_volume_eV": 2.06, "hydrostatic_bulk_modulus_GPa": 41.9}, "structure": {"cell": {"a": 4.296, "c": 22.793}, "sites": [["Rb", "3a", 0, 0, 0], ["La", "3b", 0, 0, 0.5], ["S", "6c", 0, 0, 0.2337]], "relaxed_in": "r²SCAN+rVV10", "starting_structure": "a measured one from the Crystallography Open Database"}, "ground_state": {"method": "r²SCAN+rVV10", "program": "dft", "energy_above_hull_meV_per_atom": 0, "band_gap_eV": 2.92, "magnetic_order": "none"}, "notes_on_the_results": {"notes": ["With 2% less and more volume (steps of 0.02 in ln V), and the shape and atoms relaxed, the pressure changes by +0.88 and −0.80 GPa, which is a bulk modulus of 41.9 GPa. Each 1% of volume changes a by 0.28% and c by 0.43%.", "The r²SCAN+rVV10 gap changes by −31 meV when squeezed and by +28 meV when stretched, so dE/d ln V is 1.47 eV and dE/dP is −35.1 meV per GPa.", "The least direct gap changes by −43 meV when squeezed and by +40 meV when stretched, so its dE/d ln V is 2.06 eV and its dE/dP is −49.1 meV per GPa."]}, "run_times": {"this_property": ["r²SCAN+rVV10 relaxation in a fixed cell, 5 runs (4 atoms, 392 k-points): from 8 s (1 step) to 12 s (3 steps) on 4 vCPUs (AMD EPYC), summing to 48 s.", "r²SCAN+rVV10 single point with band energies, 3 runs (4 atoms, 81 k-points, bands at 39 k-points): 5 to 6 s each on 4 vCPUs (AMD EPYC), summing to 17 s.", "Together these used 4.3 vCPU-minutes."]}}